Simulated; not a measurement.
{"film": "amorphous In₂O₃", "guest": "Ag", "charge": "+2", "method": "Plane-wave PAW DFT in our DFT code, at Γ, in fixed periodic cells with one added atom of the guest. Many starts were proposed by a learned potential, and r²SCAN found every structure here, with a cutoff of 330 eV, coarse grids and a held total spin. Energies are single points at those structures, with a free spin and the program's search for lower electronic states, in r²SCAN, r²SCAN+rVV10 and PBEsol at 570 eV, and in HSE06 and DD-PBE0 at 510 eV. (The cutoffs are smooth, and the program's warnings quote their upper ends, 10% higher.) Another method may prefer another site, spin or path than r²SCAN's. DD-PBE0 is PBE0 with 1/ε∞ of exact exchange, here 0.23. A full shell with a wide gap was tested for a magnetic state only in r²SCAN. There is no spin–orbit coupling, and no thermal or zero-point term. A cell's highest filled and lowest empty Kohn–Sham levels are given where they lie at the guest, shifted for its images, which can put them outside the gap.", "cells": "The film is modelled by 6 periodic cells, with no surface, which were chosen from 8 for a low energy and a wide gap. First the learned potential PET-MAD-S 1.6 quenched them from the melt at a median rate of about 60 K/ps, with springs to keep hot anions from pairing. r²SCAN, in an earlier build of our DFT code, then aged each by keeping whichever of over 100 local disturbances lowered it, and r²SCAN+rVV10 relaxed it to zero stress. This record uses 2 of them.", "check_against_measurements": "This film and charge haven't been checked. In the method's main check, which it missed, singly charged ions' barriers in SiO₂ and As₂Se₃ were about a quarter too low. Six looser comparisons were from 56% too low to 31% too high, and four disputed or doubtful measurements were missed by factors of 2 to 9.", "known_errors": "Cells' barriers scatter by a median 21% of their mean. A missed chain leaves a barrier too high, and a missed site too low. Searched twice as hard from another seed, 11 barriers under 2.8 eV moved by a mean of 7% (37% at worst). Higher ones are usually too high: 11 moved by a mean of 12% (39% at worst), mostly downwards. The RPA, at r²SCAN's structures, differed from 113 full shells' barriers by a mean of 4%, and VASP's r²SCAN from 14 barriers by 1%. In cells four times as large, 9 barriers at charge +1 moved by a mean of 1.4%, and 3 other saddles weren't found again. Real films have rarer and deeper traps, and other defects, than a few small cells do.", "film_alone": {"atoms_in_a_cell": {"In": 42, "O": 63}, "density_g_per_cm3": 7.13, "r²SCAN_permittivity_at_Γ_as_a_median_of_three_cells": {"static": 15.25, "optical": 4.4}, "gap_at_Γ_eV": {"r²SCAN": 1.14, "r²SCAN+rVV10": 1.1, "PBEsol": 0.56, "HSE06": 2.1, "DD-PBE0": 2.64}}, "definitions": "A cell's barrier is the highest top on the lowest chain of hops found that takes the guest from its lowest site to a site at least 10 Å away, and counts from the lowest site. The search, in r²SCAN, pulled the guest from the low sites in many directions, ran elastic bands between some of them, converged the saddles that mattered, and relaxed to both sides of each. The other methods were run only at the first site and r²SCAN's one or two highest tops, so they can miss their own highest. It's that atom's own barrier, with no field and no other defect. The charge is the whole cell's, and the barrier has no correction for its images. The film's strain energy is that of its atoms as they stand, with the guest taken away, over the untouched film. Its lasting change compares the last site with the first, each emptied and relaxed. Two of the film's atoms count as bonded up to 0.33 Å over their covalent radii's sum, unless both are Si, Ge, B or P and they share two or more N, O or C neighbours. A bond is listed as broken or made only if their distance also changes by over 0.5 Å, and a metal's contacts with metals, Si or Ge aren't listed.", "this_charge's_mean_energy_over_the_stablest_at_mid-gap_eV": {"r²SCAN": 0.11, "HSE06": 0.0}, "mean_barrier_eV": {"r²SCAN": 2.63, "r²SCAN+rVV10": 2.63, "PBEsol": 2.5, "HSE06": 2.51, "DD-PBE0": 2.52}, "methods_spread_percent_of_r²SCAN's": 5, "methods_agree_on_the_cells'_order": true, "rates": {"about": "log₁₀ of the rate a second of such a move, from each method's mean barrier, with an assumed prefactor of 10¹³ a second, no field, and the film and the charge unchanged. An error of 0.2 eV is 1.5 powers of ten at 400 °C.", "100 °C": {"r²SCAN": -22.5, "r²SCAN+rVV10": -22.5, "PBEsol": -20.8, "HSE06": -20.9, "DD-PBE0": -21.0, "r²SCAN's_slowest_and_fastest_cells": [-30.7, -14.3]}, "400 °C": {"r²SCAN": -6.7, "r²SCAN+rVV10": -6.7, "PBEsol": -5.7, "HSE06": -5.8, "DD-PBE0": -5.9, "r²SCAN's_slowest_and_fastest_cells": [-11.2, -2.1]}}, "by_cell": {"cell 1": {"search": "226 pulls and 10 bands met 118 sites and 24 converged saddles, in 8,309 force calls, of which the last 3,947 gained little or nothing.", "barrier_eV": {"r²SCAN": 2.02, "r²SCAN+rVV10": 2.02, "PBEsol": 1.91, "HSE06": 1.92, "DD-PBE0": 1.93}, "r²SCAN": {"lowest_site": {"film's_bonds_changed": {"broken": {"In–O": 4}}, "neighbours_Å": "O 2.16, O 2.25, O 2.30, O 2.30, O 2.69, In 2.72, In 2.93", "guest's_Bader_charge_e": 0.81, "cell's_moment_μB": 1.0, "guest's_Hirshfeld_moment_μB": 0.31, "lowest_empty_level": {"over_the_film's_valence_edge_eV": 0.23, "share_on_the_guest": 0.32}, "film's_strain_energy_eV": 2.14, "atoms_within_3.6_Å_of_the_guest_xyz": "O 1.59 0.93 1.14; O 1.43 -1.71 -0.28; O -1.31 1.79 0.59; O -2.14 -0.83 -0.13; O -0.32 -1.59 2.14; In -1.03 0.32 2.50; O 0.53 1.96 -1.86; In -0.16 -2.85 0.42; In -0.82 0.56 -2.76; In 2.23 1.98 -0.57; O 0.78 -0.70 -3.05; In -3.27 1.10 -0.10; In 2.52 -1.40 -2.14"}, "highest_top": {"distance_from_the_lowest_site_Å": 4.4, "film's_bonds_changed_since_then": {"broken": {"In–O": 2}, "made": {"In–O": 2}}, "neighbours_Å": "O 2.16, O 2.17, O 2.23, O 2.47, In 2.50", "guest's_Bader_charge_e": 0.55, "cell's_moment_μB": 1.0, "highest_filled_level": {"over_the_film's_valence_edge_eV": -0.27, "share_on_the_guest": 0.27}, "film's_strain_energy_eV": 3.48, "atoms_within_3.6_Å_of_the_guest_xyz": "O -0.48 2.07 -0.39; O 1.12 -1.02 1.56; O -1.94 -0.86 0.69; O 1.28 -1.65 -1.32; In 2.03 0.36 -1.41; In -1.99 1.63 1.00; O -1.06 0.20 -2.57; In -0.70 -1.83 2.30; In -2.65 -0.70 -1.47; In 1.39 0.50 3.07; In 2.69 -2.05 0.52; O 2.49 2.33 -0.62; In -0.40 2.16 -2.71; O -3.29 1.08 -0.51; In -0.15 -3.39 -0.97"}, "hops": [{"top_eV": 2.02, "neighbours_at_the_top_Å": "O 2.16, O 2.17, O 2.23, O 2.47, In 2.50", "next_site_eV": 0.37, "neighbours_there_Å": "O 2.02, O 2.04, O 2.30, O 2.45, O 2.59, In 2.71, In 2.74", "guest_moves_Å": 5.7, "film's_largest_move_Å": 0.8, "lesser_sites_passed": 2}, {"top_eV": 0.73, "top_is": "the highest point of a pull or a band, as no saddle converged", "neighbours_at_the_top_Å": "O 2.05, O 2.11, O 2.14, O 2.32, In 2.69, In 2.77, In 2.83", "next_site_eV": 0.49, "neighbours_there_Å": "O 2.05, O 2.11, O 2.31, O 2.35, O 2.51, In 2.58, O 2.69, In 2.70", "guest_moves_Å": 0.8, "film's_largest_move_Å": 0.4}, {"top_eV": 0.87, "neighbours_at_the_top_Å": "O 2.08, O 2.10, O 2.18, O 2.44, In 2.63, O 2.70, In 2.71", "next_site_eV": 0.47, "neighbours_there_Å": "O 1.99, O 2.01, O 2.21, O 2.31, O 2.61, In 2.73", "guest_moves_Å": 1.4, "film's_largest_move_Å": 0.4}, {"top_eV": 1.15, "neighbours_at_the_top_Å": "O 2.09, O 2.11, O 2.14, O 2.17, In 2.61, In 2.78", "next_site_eV": 0.54, "neighbours_there_Å": "O 2.12, O 2.12, O 2.24, O 2.28, O 2.62, In 2.70", "guest_moves_Å": 1.9, "film's_largest_move_Å": 1.0}, {"top_eV": 1.57, "neighbours_at_the_top_Å": "O 2.08, O 2.15, O 2.21, O 2.43, O 2.61, In 2.64, In 2.89", "next_site_eV": 0.83, "neighbours_there_Å": "O 2.07, O 2.11, O 2.24, O 2.30, O 2.47, In 2.55", "guest_moves_Å": 2.7, "film's_largest_move_Å": 1.6, "lesser_sites_passed": 1}], "film's_bonds_changed_at_the_end": {"broken": {"In–O": 4}, "made": {"In–O": 4}}, "lasting_change_in_the_film_eV": 0.0}}, "cell 2": {"search": "11 paths that a learned potential proposed, 505 pulls and 43 bands met 172 sites and 53 converged saddles, in 19,777 force calls, of which the last 9,537 gained little or nothing.", "barrier_eV": {"r²SCAN": 3.24, "r²SCAN+rVV10": 3.24, "PBEsol": 3.09, "HSE06": 3.1, "DD-PBE0": 3.12}, "r²SCAN": {"lowest_site": {"film's_bonds_changed": {"broken": {"In–O": 9}, "made": {"In–O": 8}}, "neighbours_Å": "O 2.12, O 2.16, O 2.18, O 2.20, O 2.50, In 3.08", "guest's_Bader_charge_e": 0.91, "cell's_moment_μB": 1.0, "guest's_Hirshfeld_moment_μB": 0.4, "highest_filled_level": {"over_the_film's_valence_edge_eV": 0.2, "share_on_the_guest": 0.33}, "film's_strain_energy_eV": 2.77, "atoms_within_3.6_Å_of_the_guest_xyz": "O -1.78 -0.30 -1.11; O -1.25 -1.06 1.41; O 1.51 0.98 1.24; O 0.96 0.11 -1.98; O 1.41 -1.96 0.63; O -1.87 2.02 1.33; In -0.26 3.04 0.40; In -0.12 -1.54 -2.69; O -1.40 2.55 -1.49; In -2.53 -2.07 -0.25; In -1.81 0.42 2.75; In 0.27 1.95 -2.67; In -0.10 -2.73 1.93; O 1.30 2.93 -0.99; In -3.02 1.41 -0.46; In 2.59 -0.81 2.00; O -0.89 -3.08 -1.54"}, "highest_top": {"distance_from_the_lowest_site_Å": 2.2, "film's_bonds_changed_since_then": {"broken": {"In–O": 1}, "made": {"In–O": 1}}, "neighbours_Å": "O 2.07, O 2.28, O 2.31, O 2.47, In 2.64, In 2.76", "guest's_Bader_charge_e": 0.59, "cell's_moment_μB": 1.0, "guest's_Hirshfeld_moment_μB": 0.08, "highest_filled_level": {"over_the_film's_valence_edge_eV": -0.22, "share_on_the_guest": 0.29}, "film's_strain_energy_eV": 3.51, "atoms_within_3.6_Å_of_the_guest_xyz": "O -1.23 -0.40 1.61; O 2.25 -0.10 -0.35; O -0.07 2.29 0.32; O -0.70 -1.69 -1.66; In 1.43 -1.97 -1.02; In 1.82 1.85 -0.94; In -2.01 1.54 1.60; O -1.96 0.83 -2.21; In -0.45 -0.29 -3.14; O 1.05 1.11 -2.81; In -1.38 -2.44 1.61; O 0.38 -3.21 0.30; In -2.87 -0.98 -1.38; O -3.40 0.26 0.48"}, "hops": [{"top_eV": 3.24, "neighbours_at_the_top_Å": "O 2.07, O 2.28, O 2.31, O 2.47, In 2.64, In 2.76", "next_site_eV": 0.4, "neighbours_there_Å": "O 2.10, O 2.13, O 2.15, O 2.18, O 2.53", "guest_moves_Å": 3.5, "film's_largest_move_Å": 2.8, "lesser_sites_passed": 3}, {"top_eV": 2.91, "top_is": "the highest point of a pull or a band, as no saddle converged", "neighbours_at_the_top_Å": "O 1.97, O 2.04, O 2.41, In 2.62, O 2.69, In 2.75, In 2.85", "next_site_eV": 0.68, "neighbours_there_Å": "O 2.06, O 2.07, O 2.23, O 2.33, O 2.61", "guest_moves_Å": 2.5, "film's_largest_move_Å": 2.6, "lesser_sites_passed": 1}, {"top_eV": 1.87, "neighbours_at_the_top_Å": "O 2.03, O 2.06, O 2.09, O 2.46, O 2.56", "next_site_eV": 0.9, "neighbours_there_Å": "O 2.11, O 2.17, O 2.20, O 2.25, O 2.64, In 2.93", "guest_moves_Å": 3.0, "film's_largest_move_Å": 2.5, "lesser_sites_passed": 3}, {"top_eV": 2.73, "neighbours_at_the_top_Å": "O 2.08, O 2.09, O 2.26, O 2.33, O 2.62, In 2.67", "next_site_eV": 1.37, "neighbours_there_Å": "O 2.02, O 2.02, O 2.31, O 2.35, In 2.73, In 2.98", "guest_moves_Å": 2.2, "film's_largest_move_Å": 2.3, "lesser_sites_passed": 2}, {"top_eV": 1.79, "neighbours_at_the_top_Å": "O 2.00, O 2.02, O 2.32, O 2.51, O 2.61, In 3.06", "next_site_eV": 0.75, "neighbours_there_Å": "O 2.09, O 2.10, O 2.10, O 2.39, In 2.83", "guest_moves_Å": 2.3, "film's_largest_move_Å": 2.1, "lesser_sites_passed": 2}, {"top_eV": 1.97, "neighbours_at_the_top_Å": "O 2.08, O 2.08, O 2.48, O 2.62, O 2.68, In 2.93, In 2.98", "next_site_eV": 0.97, "neighbours_there_Å": "O 2.00, O 2.02, O 2.27", "guest_moves_Å": 3.3, "film's_largest_move_Å": 2.6, "lesser_sites_passed": 8}], "film's_bonds_changed_at_the_end": {"broken": {"In–O": 9}, "made": {"In–O": 8}}, "lasting_change_in_the_film_eV": -1.33}}}, "doubts": ["Some of these results are doubtful; see the notes after them."], "notes_on_the_results": {"doubts": ["At the highest top in cell 1, in r²SCAN, r²SCAN+rVV10, PBEsol, HSE06 and DD-PBE0, much of the spin lies in the film, away from the guest."]}, "run_times": ["further relaxations at one charge, in r²SCAN at the searches' cutoff, in our DFT code, 2 runs (106 atoms): 80 to 109 s each on one H100.", "a stretch of the search for hops, in r²SCAN at the searches' cutoff, in our DFT code, 4 runs (106 atoms): 694 to 1,961 s each on one H100.", "bands that could complete a lower chain, in r²SCAN at the searches' cutoff, in our DFT code, 2 runs (106 atoms): 58 to 97 s each on one H100.", "single points in r²SCAN, with the search for lower states, in our DFT code, 7 runs (105 to 106 atoms): 100 to 857 s each on 8 vCPUs (AMD EPYC 9755).", "single points in r²SCAN, then r²SCAN+rVV10, then PBEsol, with the search for lower states, in our DFT code, 4 runs (106 atoms): 241 to 394 s each on 8 vCPUs (AMD EPYC 9755).", "single points in HSE06, then DD-PBE0, with the search for lower states, in our DFT code, 4 runs (106 atoms): 29 to 36 s each on one H100.", "relaxations of the film with the guest taken out, in r²SCAN at the searches' cutoff, in our DFT code, 2 runs (105 atoms): 156 to 269 s each on 4 vCPUs (AMD EPYC 9755).", "searches for saddles and their ends with a learned potential, and not DFT, 2 runs (106 atoms): 461 to 574 s each on one shared H100.", "saddles from proposed paths, in r²SCAN at the searches' cutoff, in our DFT code (106 atoms): 366 s on one H100."]}